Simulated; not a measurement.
{"formula": "SrAu2Ga5", "space_group": "Immm", "property": "Bader charges", "method": {"name": "r²SCAN, with Bader's analysis of the density", "program": "our DFT code", "known_error": "In our tests on over 100 crystals, our DFT code's and VASP's mean charges of an element differed by 0.01 e in the median, and by about 0.3 e at most, in perchlorates, where our DFT code's match a calculation with all the electrons."}, "notes": ["Sites are numbered by element in the order of the structure's list, and are given only where an element's atoms differ by 0.05 e or more.", "A Bader charge is not an oxidation state: in a salt it's usually smaller, and in an alloy it also counts how the atoms share the space.", "Our own script averages the atoms' charges, and gives any maximum of the density on a bond between two like atoms of a non-metal or metalloid to those atoms.", "Electrons between the atoms, as in an electride, count as an atom's unless the density has a maximum there.", "The values leave out spin–orbit coupling."], "values": {"mean_charges_e": {"Sr": 1.43, "Au": -1.14, "Ga": 0.17}, "charges_of_unlike_sites_e": {"Ga1": 0.12, "Ga2": 0.18}, "mean_basin_volumes_Å3": {"Sr": 19.2, "Au": 25.7, "Ga": 17.8}}, "structure": {"cell": {"a": 4.247, "b": 7.363, "c": 10.187}, "sites": [["Sr", "2a", 0, 0, 0], ["Au", "4j", 0.5, 0, 0.2496], ["Ga", "2d", 0.5, 0, 0.5], ["Ga", "8l", 0, 0.1874, 0.3627]], "relaxed_in": "r²SCAN", "starting_structure": "a calculated one from the Open Quantum Materials Database"}, "ground_state": {"method": "r²SCAN", "program": "our DFT code", "energy_above_hull_meV_per_atom": 70, "magnetic_order": "none"}, "run_times": {"this_property": ["Our DFT code, r²SCAN single point with Bader charges (8 atoms, 576 k-points): 58 s on 4 vCPUs (Intel Xeon)."]}}